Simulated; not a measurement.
{"formula": "CaYbI4", "space_group": "P2/m", "property": "spin–orbit splittings at the band edges", "method": {"name": "r²SCAN with spin–orbit coupling", "program": "dft", "known_error": "In our tests on 11 semiconductors with no atom heavier than tellurium, r²SCAN's split-off energies were typically 5% under the measured ones (in Carrier and Wei, arXiv:cond-mat/0403409), while its gaps are usually too narrow, and its spin splittings have had only one test against measurement (Sakano et al., arXiv:1205.3005)."}, "notes": ["The bands, and so the gap, were made self-consistent with spin–orbit coupling, with no atom moved.", "The crystal has an inversion, which with time reversal keeps every level twofold, so no band's spins are split.", "Coordinates of k are in the reciprocal axes of the conventional cell.", "The remaining notes are on the crystal's structure and ground state.", "r²SCAN binds trivalent Yb too weakly, by about 0.6 eV for each Yb atom beyond its usual error, and divalent YbCl₂ by 0.4, in our tests against measurement.", "r²SCAN puts ytterbium's filled 4f states too high, so the real gap may be much wider than r²SCAN's.", "The ground state's two gaps alone don't show whether spin–orbit coupling has inverted the bands.", "With spin–orbit coupling a gap in r²SCAN+rVV10 is usually too narrow, unless the bands are inverted, so it needn't be nearer the real one than the gap without."], "values": {"r²SCAN_gap_without_the_coupling_eV": 0.84, "r²SCAN_gap_with_the_coupling_eV": 0.33, "valence_top_at": "Γ", "conduction_bottom_at": "zone-boundary point k = (0.5, 0.5, −0.5)", "valence_spin_splitting_meV": 0, "valence_spin_splitting_coefficient_α_eV_Å": 0, "conduction_spin_splitting_meV": 0, "conduction_spin_splitting_coefficient_α_eV_Å": 0}, "structure": {"cell": {"a": 7.688, "b": 4.438, "c": 7.472, "beta": 110.06}, "sites": [["Ca", "1a", 0, 0, 0], ["Yb", "1e", 0.5, 0.5, 0], ["I", "2m", 0.2504, 0, 0.7467], ["I", "2n", 0.2527, 0.5, 0.2535]], "relaxed_in": "r²SCAN+rVV10", "starting_structure": "a calculated one from the Alexandria database"}, "ground_state": {"method": "r²SCAN+rVV10", "program": "dft", "energy_above_hull_meV_per_atom": 2, "magnetic_order": "none"}, "notes_on_the_results": {"notes": ["Without the coupling, neither edge is a threefold level that lies clear of the other bands, so no split-off energy is given."]}, "run_times": {"this_property": ["r²SCAN single point, 2 runs (6 atoms): 12 s (45 k-points) and 24 s (168 k-points) on 4 vCPUs (Intel Xeon).", "r²SCAN single point with band energies (6 atoms, 96 k-points, bands at 134 k-points): 11 s on 16 vCPUs (Intel Xeon).", "r²SCAN single point with band energies (6 atoms, 96 k-points, bands at 17 k-points): 19 s on 4 vCPUs (Intel Xeon).", "r²SCAN+SOC single point with band energies (6 atoms, 54 k-points, with a search for the band edges over many further k-points): 12 s on 16 vCPUs (Intel Xeon).", "Together these used 9.8 vCPU-minutes."]}}